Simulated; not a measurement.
{"formula": "K3AlF6", "space_group": "I4/m", "property": "relaxed structure and ground state", "method": {"name": "r²SCAN0", "program": "dft", "in_general": "The crystal is relaxed with density functional theory in a plane-wave PAW code, using r²SCAN0, a hybrid of r²SCAN with a quarter of exact exchange, with spin. DFT starts from a learned potential's guess (PET-MAD or PET-OMat) where that lies near the starting structure, and from the starting structure too where the guess goes far. A few collinear magnetic orders are tried wherever a moment survives, and the relaxation keeps the starting symmetry unless such an order lowers it. All this is at 0 K, for perfectly ordered crystals, without zero-point energy, spin–orbit coupling, a Hubbard U or long-range dispersion forces. Here r²SCAN relaxes each crystal first and searches its magnetic orders. r²SCAN0 then relaxes it again on a coarser k-mesh, and its energy is corrected to the usual mesh by the change that r²SCAN shows between the two. In HSE06, where we tested it, that leaves an error of about 2 meV per atom in an insulator, and up to 20 in a metal. Where both functionals give a crystal no moments and a gap of over 0.15 eV, and r²SCAN shows that the coarser mesh displaces its structure, that is corrected in the same way.", "caveats": ["This is β-K₃AlF₆, which is stable only when hot. The form at room temperature is a far larger superstructure, with other rotations of the AlF₆ octahedra."]}, "structure": {"cell": {"a": 13.21, "c": 8.532}, "sites": [["K", "2a", 0, 0, 0], ["K", "4d", 0, 0.5, 0.25], ["K", "8h", 0.2369, 0.4108, 0], ["K", "16i", 0.1043, 0.2173, 0.2283], ["Al", "2b", 0, 0, 0.5], ["Al", "8h", 0.0926, 0.6963, 0], ["F", "4e", 0, 0, 0.2913], ["F", "8h", 0.0357, 0.3527, 0], ["F", "8h", 0.0406, 0.8206, 0], ["F", "8h", 0.1417, 0.5716, 0], ["F", "8h", 0.2191, 0.7496, 0], ["F", "8h", 0.3769, 0.5618, 0], ["F", "16i", 0.0939, 0.6979, 0.2119]], "relaxed_in": "r²SCAN0", "starting_structure": "a calculated one from the Materials Project", "before_relaxation": {"space_group": "I4/m", "cell": {"a": 13.239, "c": 8.56}, "sites": [["K", "2a", 0, 0, 0], ["K", "4d", 0, 0.5, 0.25], ["K", "8h", 0.2368, 0.412, 0], ["K", "16i", 0.1064, 0.2148, 0.226], ["Al", "2b", 0, 0, 0.5], ["Al", "8h", 0.0927, 0.6957, 0], ["F", "4e", 0, 0, 0.2902], ["F", "8h", 0.0385, 0.3467, 0], ["F", "8h", 0.0479, 0.8236, 0], ["F", "8h", 0.1353, 0.5682, 0], ["F", "8h", 0.2222, 0.7432, 0], ["F", "8h", 0.3762, 0.5618, 0], ["F", "16i", 0.0942, 0.6976, 0.2126]]}}, "values": {"volume_Å3_per_atom": 14.89, "density_g_per_cm3": 2.88, "formation_energy_eV_per_atom": -3.513, "band_gap_eV": 10.25, "least_direct_gap_eV": 10.25, "magnetic_order": "none"}, "notes_on_the_results": {"notes": ["Relaxed K₃AlF₆: space group I4/m, 50 atoms in the primitive cell, 14.89 Å³ per atom, 2.88 g/cm³", "Neighbours: K1 has 6 F (4 at 2.43 and 2 at 2.49 Å) [KF₆ octahedron]. K2 has 12 F (4 at 2.91, 4 at 2.93 and 4 at 2.99 Å) [KF₁₂ cuboctahedron]. K3 has 7 F at 2.47 to 2.77 Å [distorted KF₇ pentagonal bipyramid]. K4 has 11 F at 2.69 to 3.23 Å. Al1 and Al2 have 6 F at 1.77 to 1.82 Å [AlF₆ octahedron]. F1 and F4 have 1 Al at 1.77 to 1.78 Å and 5 K (1 at 2.47 to 2.49 and 4 at 2.99 to 3.23 Å). F2 has 1 Al at 1.81 Å and 5 K (1 at 2.77, 2 at 2.79 and 2 at 2.93 Å). F3 has 1 Al at 1.78 Å and 5 K (1 at 2.43, 2 at 2.78 and 2 at 3.20 Å). F5 has 1 Al at 1.81 Å and 5 K (1 at 2.54, 2 at 2.74 and 2 at 3.12 Å). F6 has 1 Al at 1.82 Å and 4 K (2 at 2.69, 1 at 2.70 and 1 at 2.72 Å). F7 has 1 Al at 1.81 Å and 5 K (1 at 2.51 and 4 at 2.83 to 3.08 Å). The shortest K–Al distance is 3.44 Å and K–K 3.50 Å.", "Formation energy: −3.513 eV per atom, from bcc K (space group Im-3m), fcc Al (space group Fm-3m) and F₂ molecules.", "Magnetism: no moments.", "r²SCAN had relaxed the crystal to 15.08 Å³ per atom.", "Band gap (r²SCAN0): 10.25 eV, direct, at Γ. On this structure r²SCAN's gap is 7.65 eV, and direct."]}, "run_times": {"this_calculation": ["The learned potential PET-MAD, first guess at the structure, which DFT may not use (50 atoms): 13 s on 4 vCPUs (Intel Xeon).", "r²SCAN single point, 3 runs (50 atoms): from 12 s (48 k-points) to 20 s (3×3×3 k-mesh, spin-polarised) on 16 vCPUs (AMD EPYC), summing to 45 s.", "r²SCAN single point (50 atoms, 2×2×2 k-mesh): 28 s on 4 vCPUs (Intel Xeon).", "r²SCAN relaxation (50 atoms, 3×3×3 k-mesh, 6 steps): 13 s on 16 vCPUs (AMD EPYC).", "r²SCAN0 relaxation (50 atoms, 2×2×2 k-mesh, 4 steps): 96 s on 16 vCPUs (AMD EPYC).", "r²SCAN single point with band energies, 2 runs (50 atoms, 3×3×3 k-mesh): 10 s (bands at 3 k-points) and 38 s (bands at 26 k-points) on 16 vCPUs (AMD EPYC).", "r²SCAN0 single point (50 atoms, 3×3×3 k-mesh): 83 s on 32 vCPUs (Intel Xeon).", "Together these used 1.7 vCPU-hours."]}}